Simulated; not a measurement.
{"series": "on α-cristobalite SiO₂(101) with 4.9 single silanols per nm²: first M(iPr-amd)₂ binds at O–H and loses iPr-amd as HiPr-amd; and in this step H₂S replaces the grafted group's iPr-amd with SH, releasing HiPr-amd", "what_changes": "the central atom M", "about": "These values are gathered from the members' own records, and the series may have further members that aren't given here. A pair of members is compared in the methods that have both. The methods disagree on it if two put it in opposite orders, each by more than any stated margin, and it's otherwise too close to tell if one is within that margin. Signs are counted likewise. A percentage is null where the mean size is within the margin. Agreement between methods doesn't show that they're right.", "quantities": [{"quantity": "the barrier from the lowest earlier minimum on the surface to the saddle, in eV", "methods_and_checks": ["Plane-wave PAW DFT on slabs in the DFT code, with no zero-point terms. A learned potential proposed the structures, r²SCAN+rVV10 converged them, and any other method is a single point on those. This sort of step missed our check against measurements. Against 4 measured apparent activation energies, of silanes with silica's OH and of water with Al–CH₃, with zero-point terms added, r²SCAN+rVV10 was off by 0.27 eV on average (31% of their mean size), and too low in 2. On the same structures the error was 0.26 eV (30%) in HSE06-D3(BJ), 0.28 eV (33%) in rev-vdW-DF2, 0.48 eV (56%) in RPBE. Of 5 differences over 0.3 eV between those cases, r²SCAN+rVV10 had the right sign in 3, and was off by 0.45 eV (55%) on average. One reference was measured in supercritical CO₂, and one is our slope through two measured rates. No barrier of a metal precursor, or on a nitride, was checked. As a rough test of energies, one molecule's ligand exchanges in r²SCAN+rVV10 released this share of a whole cycle's measured heat, which includes the film's condensation: 72% for Al₂O₃. RPBE has no dispersion term, so can put a state that dispersion binds, as it does a large adsorbed molecule, far too high. The methods' agreement is therefore also counted without it."], "members": [{"member": "Co", "note": "Its own record lists a doubt. Its path was built on a form of the surface that lies above the prepared one, by 0.41 eV in r²SCAN+rVV10.", "r²SCAN+rVV10": 0.22, "HSE06-D3(BJ)": 0.21, "rev-vdW-DF2": 0.27, "RPBE": 0.66, "ωB97M-V": 0.23}, {"member": "Fe", "r²SCAN+rVV10": 0.24, "HSE06-D3(BJ)": 0.23, "rev-vdW-DF2": 0.26, "RPBE": 0.23, "ωB97M-V": 0.27}, {"member": "Mn", "note": "Its own record lists a doubt.", "r²SCAN+rVV10": 0.18, "HSE06-D3(BJ)": 0.22, "rev-vdW-DF2": 0.22, "RPBE": 0.32, "ωB97M-V": 0.27}, {"member": "Ni", "note": "Its value was withheld."}], "agreement": {"margin": 0.03, "all methods but RPBE": {"on_each_member's_sign": {"agree": 3, "disagree": 0}, "on_each_pair's_order": {"agree": 0, "disagree": 1, "too_close_to_tell": 2}}, "all methods": {"on_each_member's_sign": {"agree": 3, "disagree": 0}, "on_each_pair's_order": {"agree": 0, "disagree": 3}}, "HSE06-D3(BJ) against r²SCAN+rVV10": {"on_each_member's_sign": {"agree": 3, "disagree": 0}, "on_each_pair's_order": {"agree": 0, "disagree": 0, "too_close_to_tell": 3}, "mean_difference": 0.00667, "mean_absolute_difference_as_percent_of_the_mean_size": 9.4, "mean_absolute_difference_in_changes_between_members_as_percent_of_their_mean_size": 83.3}, "rev-vdW-DF2 against r²SCAN+rVV10": {"on_each_member's_sign": {"agree": 3, "disagree": 0}, "on_each_pair's_order": {"agree": 2, "disagree": 0, "too_close_to_tell": 1}, "mean_difference": 0.0367, "mean_absolute_difference_as_percent_of_the_mean_size": 17.2, "mean_absolute_difference_in_changes_between_members_as_percent_of_their_mean_size": 50.0}, "ωB97M-V against r²SCAN+rVV10": {"on_each_member's_sign": {"agree": 3, "disagree": 0}, "on_each_pair's_order": {"agree": 0, "disagree": 1, "too_close_to_tell": 2}, "mean_difference": 0.0433, "mean_absolute_difference_as_percent_of_the_mean_size": 20.3, "mean_absolute_difference_in_changes_between_members_as_percent_of_their_mean_size": 133.3}, "RPBE against r²SCAN+rVV10": {"on_each_member's_sign": {"agree": 3, "disagree": 0}, "on_each_pair's_order": {"agree": 1, "disagree": 1, "too_close_to_tell": 1}, "mean_difference": 0.19, "mean_absolute_difference_as_percent_of_the_mean_size": 92.2, "mean_absolute_difference_in_changes_between_members_as_percent_of_their_mean_size": 750.0}}}, {"quantity": "the largest rise on the whole way from the reactants to the products, any desorption included, in eV", "methods_and_checks": ["Plane-wave PAW DFT on slabs in the DFT code, with no zero-point terms. A learned potential proposed the structures, r²SCAN+rVV10 converged them, and any other method is a single point on those. This sort of step missed our check against measurements. Against 4 measured apparent activation energies, of silanes with silica's OH and of water with Al–CH₃, with zero-point terms added, r²SCAN+rVV10 was off by 0.27 eV on average (31% of their mean size), and too low in 2. On the same structures the error was 0.26 eV (30%) in HSE06-D3(BJ), 0.28 eV (33%) in rev-vdW-DF2, 0.48 eV (56%) in RPBE. Of 5 differences over 0.3 eV between those cases, r²SCAN+rVV10 had the right sign in 3, and was off by 0.45 eV (55%) on average. One reference was measured in supercritical CO₂, and one is our slope through two measured rates. No barrier of a metal precursor, or on a nitride, was checked. As a rough test of energies, one molecule's ligand exchanges in r²SCAN+rVV10 released this share of a whole cycle's measured heat, which includes the film's condensation: 72% for Al₂O₃. RPBE has no dispersion term, so can put a state that dispersion binds, as it does a large adsorbed molecule, far too high. The methods' agreement is therefore also counted without it."], "members": [{"member": "Co", "note": "Its own record lists a doubt. Its path was built on a form of the surface that lies above the prepared one, by 0.41 eV in r²SCAN+rVV10.", "r²SCAN+rVV10": 1.28, "HSE06-D3(BJ)": 1.27, "rev-vdW-DF2": 1.18, "RPBE": 0.66, "ωB97M-V": 1.32}, {"member": "Fe", "r²SCAN+rVV10": 1.88, "HSE06-D3(BJ)": 1.91, "rev-vdW-DF2": 1.74, "RPBE": 0.48, "ωB97M-V": 1.91}, {"member": "Mn", "note": "Its own record lists a doubt.", "r²SCAN+rVV10": 1.89, "HSE06-D3(BJ)": 1.91, "rev-vdW-DF2": 1.72, "RPBE": 0.44, "ωB97M-V": 1.88}, {"member": "Ni", "note": "Its value was withheld."}], "agreement": {"margin": 0.03, "all methods but RPBE": {"on_each_member's_sign": {"agree": 3, "disagree": 0}, "on_each_pair's_order": {"agree": 2, "disagree": 0, "too_close_to_tell": 1}}, "all methods": {"on_each_member's_sign": {"agree": 3, "disagree": 0}, "on_each_pair's_order": {"agree": 0, "disagree": 2, "too_close_to_tell": 1}}, "HSE06-D3(BJ) against r²SCAN+rVV10": {"on_each_member's_sign": {"agree": 3, "disagree": 0}, "on_each_pair's_order": {"agree": 2, "disagree": 0, "too_close_to_tell": 1}, "mean_difference": 0.0133, "mean_absolute_difference_as_percent_of_the_mean_size": 1.2, "mean_absolute_difference_in_changes_between_members_as_percent_of_their_mean_size": 6.6}, "rev-vdW-DF2 against r²SCAN+rVV10": {"on_each_member's_sign": {"agree": 3, "disagree": 0}, "on_each_pair's_order": {"agree": 2, "disagree": 0, "too_close_to_tell": 1}, "mean_difference": -0.137, "mean_absolute_difference_as_percent_of_the_mean_size": 8.1, "mean_absolute_difference_in_changes_between_members_as_percent_of_their_mean_size": 11.5}, "ωB97M-V against r²SCAN+rVV10": {"on_each_member's_sign": {"agree": 3, "disagree": 0}, "on_each_pair's_order": {"agree": 2, "disagree": 0, "too_close_to_tell": 1}, "mean_difference": 0.02, "mean_absolute_difference_as_percent_of_the_mean_size": 1.6, "mean_absolute_difference_in_changes_between_members_as_percent_of_their_mean_size": 8.2}, "RPBE against r²SCAN+rVV10": {"on_each_member's_sign": {"agree": 3, "disagree": 0}, "on_each_pair's_order": {"agree": 0, "disagree": 2, "too_close_to_tell": 1}, "mean_difference": -1.16, "mean_absolute_difference_as_percent_of_the_mean_size": 68.7, "mean_absolute_difference_in_changes_between_members_as_percent_of_their_mean_size": 136.1}}}, {"quantity": "the saddle's energy from the gas, in eV", "methods_and_checks": ["Plane-wave PAW DFT on slabs in the DFT code, with no zero-point terms. A learned potential proposed the structures, r²SCAN+rVV10 converged them, and any other method is a single point on those. This sort of step missed our check against measurements. Against 4 measured apparent activation energies, of silanes with silica's OH and of water with Al–CH₃, with zero-point terms added, r²SCAN+rVV10 was off by 0.27 eV on average (31% of their mean size), and too low in 2. On the same structures the error was 0.26 eV (30%) in HSE06-D3(BJ), 0.28 eV (33%) in rev-vdW-DF2, 0.48 eV (56%) in RPBE. Of 5 differences over 0.3 eV between those cases, r²SCAN+rVV10 had the right sign in 3, and was off by 0.45 eV (55%) on average. One reference was measured in supercritical CO₂, and one is our slope through two measured rates. No barrier of a metal precursor, or on a nitride, was checked. As a rough test of energies, one molecule's ligand exchanges in r²SCAN+rVV10 released this share of a whole cycle's measured heat, which includes the film's condensation: 72% for Al₂O₃. RPBE has no dispersion term, so can put a state that dispersion binds, as it does a large adsorbed molecule, far too high. The methods' agreement is therefore also counted without it."], "members": [{"member": "Co", "note": "Its own record lists a doubt. Its path was built on a form of the surface that lies above the prepared one, by 0.41 eV in r²SCAN+rVV10.", "r²SCAN+rVV10": -0.36, "HSE06-D3(BJ)": -0.36, "rev-vdW-DF2": -0.35, "RPBE": 0.26, "ωB97M-V": -0.21}, {"member": "Fe", "r²SCAN+rVV10": -0.41, "HSE06-D3(BJ)": -0.4, "rev-vdW-DF2": -0.33, "RPBE": 0.04, "ωB97M-V": -0.28}, {"member": "Mn", "note": "Its own record lists a doubt.", "r²SCAN+rVV10": -0.28, "HSE06-D3(BJ)": -0.25, "rev-vdW-DF2": -0.21, "RPBE": 0.22, "ωB97M-V": -0.14}, {"member": "Ni", "note": "Its value was withheld."}], "agreement": {"margin": 0.03, "all methods but RPBE": {"on_each_member's_sign": {"agree": 3, "disagree": 0}, "on_each_pair's_order": {"agree": 2, "disagree": 0, "too_close_to_tell": 1}}, "all methods": {"on_each_member's_sign": {"agree": 0, "disagree": 3}, "on_each_pair's_order": {"agree": 1, "disagree": 1, "too_close_to_tell": 1}}, "HSE06-D3(BJ) against r²SCAN+rVV10": {"on_each_member's_sign": {"agree": 3, "disagree": 0}, "on_each_pair's_order": {"agree": 3, "disagree": 0}, "mean_difference": 0.0133, "mean_absolute_difference_as_percent_of_the_mean_size": 3.8, "mean_absolute_difference_in_changes_between_members_as_percent_of_their_mean_size": 23.1}, "rev-vdW-DF2 against r²SCAN+rVV10": {"on_each_member's_sign": {"agree": 3, "disagree": 0}, "on_each_pair's_order": {"agree": 2, "disagree": 0, "too_close_to_tell": 1}, "mean_difference": 0.0533, "mean_absolute_difference_as_percent_of_the_mean_size": 15.2, "mean_absolute_difference_in_changes_between_members_as_percent_of_their_mean_size": 53.8}, "ωB97M-V against r²SCAN+rVV10": {"on_each_member's_sign": {"agree": 3, "disagree": 0}, "on_each_pair's_order": {"agree": 3, "disagree": 0}, "mean_difference": 0.14, "mean_absolute_difference_as_percent_of_the_mean_size": 40.0, "mean_absolute_difference_in_changes_between_members_as_percent_of_their_mean_size": 15.4}, "RPBE against r²SCAN+rVV10": {"on_each_member's_sign": {"agree": 0, "disagree": 3}, "on_each_pair's_order": {"agree": 2, "disagree": 1}, "mean_difference": 0.523, "mean_absolute_difference_as_percent_of_the_mean_size": 149.5, "mean_absolute_difference_in_changes_between_members_as_percent_of_their_mean_size": 130.8}}}, {"quantity": "the adsorption energy, in eV"}, {"quantity": "the reaction energy, in eV", "methods_and_checks": ["Plane-wave PAW DFT on slabs in the DFT code, with no zero-point terms. A learned potential proposed the structures, r²SCAN+rVV10 converged them, and any other method is a single point on those. This sort of step missed our check against measurements. Against 4 measured apparent activation energies, of silanes with silica's OH and of water with Al–CH₃, with zero-point terms added, r²SCAN+rVV10 was off by 0.27 eV on average (31% of their mean size), and too low in 2. On the same structures the error was 0.26 eV (30%) in HSE06-D3(BJ), 0.28 eV (33%) in rev-vdW-DF2, 0.48 eV (56%) in RPBE. Of 5 differences over 0.3 eV between those cases, r²SCAN+rVV10 had the right sign in 3, and was off by 0.45 eV (55%) on average. One reference was measured in supercritical CO₂, and one is our slope through two measured rates. No barrier of a metal precursor, or on a nitride, was checked. As a rough test of energies, one molecule's ligand exchanges in r²SCAN+rVV10 released this share of a whole cycle's measured heat, which includes the film's condensation: 72% for Al₂O₃. RPBE has no dispersion term, so can put a state that dispersion binds, as it does a large adsorbed molecule, far too high. The methods' agreement is therefore also counted without it."], "members": [{"member": "Co", "note": "Its own record lists a doubt. Its path was built on a form of the surface that lies above the prepared one, by 0.41 eV in r²SCAN+rVV10. In RPBE another of its products lies lower.", "r²SCAN+rVV10": 0.25, "HSE06-D3(BJ)": 0.27, "rev-vdW-DF2": 0.18, "RPBE": -0.56, "ωB97M-V": 0.4}, {"member": "Fe", "r²SCAN+rVV10": 0.15, "HSE06-D3(BJ)": 0.15, "rev-vdW-DF2": 0.12, "RPBE": -0.71, "ωB97M-V": 0.26}, {"member": "Mn", "note": "Its own record lists a doubt.", "r²SCAN+rVV10": 0.2, "HSE06-D3(BJ)": 0.15, "rev-vdW-DF2": 0.15, "RPBE": -0.57, "ωB97M-V": 0.22}, {"member": "Ni", "note": "Its own record lists a doubt. ", "r²SCAN+rVV10": 0.27, "HSE06-D3(BJ)": 0.27, "rev-vdW-DF2": 0.02, "RPBE": -0.64, "ωB97M-V": 0.35}], "agreement": {"margin": 0.03, "all methods but RPBE": {"on_each_member's_sign": {"agree": 3, "disagree": 0, "too_close_to_tell": 1}, "on_each_pair's_order": {"agree": 1, "disagree": 3, "too_close_to_tell": 2}}, "all methods": {"on_each_member's_sign": {"agree": 0, "disagree": 4}, "on_each_pair's_order": {"agree": 1, "disagree": 3, "too_close_to_tell": 2}}, "HSE06-D3(BJ) against r²SCAN+rVV10": {"on_each_member's_sign": {"agree": 4, "disagree": 0}, "on_each_pair's_order": {"agree": 4, "disagree": 0, "too_close_to_tell": 2}, "mean_difference": -0.0075, "mean_absolute_difference_as_percent_of_the_mean_size": 8.0, "mean_absolute_difference_in_changes_between_members_as_percent_of_their_mean_size": 51.2}, "rev-vdW-DF2 against r²SCAN+rVV10": {"on_each_member's_sign": {"agree": 3, "disagree": 0, "too_close_to_tell": 1}, "on_each_pair's_order": {"agree": 1, "disagree": 2, "too_close_to_tell": 3}, "mean_difference": -0.1, "mean_absolute_difference_as_percent_of_the_mean_size": 46.0, "mean_absolute_difference_in_changes_between_members_as_percent_of_their_mean_size": 165.9}, "ωB97M-V against r²SCAN+rVV10": {"on_each_member's_sign": {"agree": 4, "disagree": 0}, "on_each_pair's_order": {"agree": 4, "disagree": 1, "too_close_to_tell": 1}, "mean_difference": 0.09, "mean_absolute_difference_as_percent_of_the_mean_size": 41.4, "mean_absolute_difference_in_changes_between_members_as_percent_of_their_mean_size": 102.4}, "RPBE against r²SCAN+rVV10": {"on_each_member's_sign": {"agree": 0, "disagree": 4}, "on_each_pair's_order": {"agree": 3, "disagree": 1, "too_close_to_tell": 2}, "mean_difference": -0.838, "mean_absolute_difference_as_percent_of_the_mean_size": 385.1, "mean_absolute_difference_in_changes_between_members_as_percent_of_their_mean_size": 114.6}}}]}